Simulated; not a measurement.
{"formula": "Ni4Rh7Ir", "space_group": "P-1", "property": "relaxed structure and formation energy", "method": {"name": "r²SCAN", "program": "dft", "known_error": "On magnetic metals in our tests, it missed measured formation enthalpies by 0.08 eV per atom and volumes by 2% on average. Its competing phases and elements may have used any of our builds. Put on one zero, their energies agreed within 0.13 meV per atom in nine of ten, but about one magnetic run in fifty ended in another state."}, "notes": ["A learned potential took the relaxation's first steps, and DFT finished it. No distortion of lower symmetry was looked for, except any that an order of spins or orbitals brings, so the crystal may be unstable against one.", "The values with spin–orbit coupling rest on a further run, with no atom moved and the spins started along c. All the others leave it out.", "The hull is built from a list of measured and predicted phases of these elements, in the same method. Most of those were relaxed by a learned potential and then loosely by DFT, which in a few left the potential's cell as it was.", "In our tests the cohesive energies of 22 transition metals missed by 0.4 eV per atom on average, and a compound carries its elements' errors in proportion.", "The states at the Fermi level are averaged over about 0.1 eV.", "A label such as Ni1 counts that element's sites, in the structure's order.", "The formation energy is relative to ferromagnetic fcc Ni, fcc Rh and fcc Ir.", "Our list of phases has no other structure of this formula, so none was compared.", "r²SCAN can give a metal moments that are too large, or that the real one lacks, and can choose the wrong order."], "structure": {"cell": {"a": 4.585, "b": 5.265, "c": 6.934, "alpha": 100.75, "beta": 109.03, "gamma": 89.95}, "sites": [["Ni", "2i", 0.1646, 0.9158, 0.6631], ["Ni", "2i", 0.3323, 0.3321, 0.3339], ["Rh", "1a", 0, 0, 0], ["Rh", "2i", 0.1651, 0.4164, 0.662], ["Rh", "2i", 0.3341, 0.8354, 0.3392], ["Rh", "2i", 0.4985, 0.7508, 0.9961], ["Ir", "1c", 0, 0.5, 0]], "relaxed_in": "r²SCAN", "before_relaxation": {"source": "a calculated one from the Alexandria database", "space_group": "P-1", "cell": {"a": 4.635, "b": 5.311, "c": 6.989, "alpha": 100.75, "beta": 108.74, "gamma": 90.02}, "sites": [["Ni", "2i", 0.1664, 0.9161, 0.6635], ["Ni", "2i", 0.3298, 0.3322, 0.3316], ["Rh", "1a", 0, 0, 0], ["Rh", "2i", 0.1654, 0.4167, 0.6624], ["Rh", "2i", 0.334, 0.8343, 0.3395], ["Rh", "2i", 0.4988, 0.7508, 0.9973], ["Ir", "1c", 0, 0.5, 0]]}}, "values": {"formation_energy_eV_per_atom": 0.038, "energy_above_hull_meV_per_atom": 46, "cohesive_energy_eV_per_atom": 5.28, "band_gap_eV": 0.0, "states_at_fermi_level_per_eV_per_atom": 1.21, "unenhanced_sommerfeld_coefficient_mJ_per_K2_per_mol_of_atoms": 2.86, "density_g_per_cm3": 12.28, "volume_Å3_per_atom": 12.93, "magnetic_order": "ferromagnetic", "kind_of_order_is_decided_in_this_method": true, "net_moment_μB_per_formula_unit": 6.72, "formation_energy_with_spin_orbit_eV_per_atom": 0.034, "band_gap_with_spin_orbit_eV": 0.0, "states_at_fermi_level_with_spin_orbit_per_eV_per_atom": 1.23, "dimensions_of_bonding": 3, "is_polar": false, "nearest_neighbours_Å": {"Ni–Rh": 2.57, "Rh–Rh": 2.57, "Ni–Ir": 2.63}, "neighbours": {"Ni1": "9 Rh at 2.57 to 2.67 Å and 3 Ni (1 at 2.59, 1 at 2.63 and 1 at 2.65 Å) [cuboctahedron]", "Ni2": "8 Rh at 2.59 to 2.65 Å, 1 Ir at 2.63 Å and 3 Ni (1 at 2.63, 1 at 2.64 and 1 at 2.65 Å) [cuboctahedron]", "Rh1": "4 Ni (2 at 2.63 and 2 at 2.64 Å), 2 Ir at 2.63 Å and 6 Rh (4 at 2.64 and 2 at 2.65 Å) [cuboctahedron]", "Rh2 and Rh3": "5 Rh at 2.57 to 2.68 Å, 6 Ni at 2.57 to 2.65 Å and 1 Ir at 2.65 to 2.67 Å [cuboctahedron]", "Rh4": "3 Ni (1 at 2.61, 1 at 2.62 and 1 at 2.67 Å), 7 Rh at 2.61 to 2.68 Å and 2 Ir at 2.65 Å [cuboctahedron]", "Ir": "2 Ni at 2.63 Å and 10 Rh (2 at 2.63, 6 at 2.65 and 2 at 2.67 Å) [cuboctahedron]"}, "lowest_mixture_of_other_formulas": [{"formula": "Rh4Ir", "space_group": "I4/m", "share_of_atoms": 0.417, "formation_energy_eV_per_atom": -0.018, "structure_is_from": "Alexandria"}, {"formula": "Ni4Rh", "space_group": "I4/m", "share_of_atoms": 0.417, "formation_energy_eV_per_atom": -0.002, "structure_is_from": "Alexandria"}, {"formula": "Rh", "share_of_atoms": 0.167}], "energy_above_that_mixture_meV_per_atom": 46}, "run_times": {"relaxation_and_ground_state": ["The learned potential PET-OMat, first guess at the structure, which DFT may not use (12 atoms): 9 s on 4 vCPUs (AMD EPYC).", "r²SCAN single point (12 atoms, 72 k-points, spin-polarised): 39 s on 4 vCPUs (Intel Xeon).", "r²SCAN single point, 58 runs: from 7 s (12 atoms, 240 k-points, light settings) to 2.4 min (24 atoms, 336 k-points, spin-polarised) on 16 vCPUs, summing to 34 min.", "r²SCAN relaxation, 6 runs (spin-polarised): from 48 s (12 atoms, 240 k-points, 4 steps) to 4.1 min (24 atoms, 336 k-points, 3 steps) on 16 vCPUs, summing to 11 min.", "r²SCAN single point with band energies, 3 runs (12 atoms, 672 k-points, spin-polarised): from 49 s (bands at 269 k-points) to 68 s (bands at 268 k-points) on 16 vCPUs (AMD EPYC), summing to 2.8 min.", "r²SCAN single point with density of states (12 atoms, 144 k-points, 1,152-point k-mesh for the density of states, spin-polarised): 31 s on 16 vCPUs (AMD EPYC).", "r²SCAN+SOC single point with density of states (12 atoms, 144 k-points, 1,152-point k-mesh for the density of states): 2.5 min on 16 vCPUs (AMD EPYC).", "Together these used 14 vCPU-hours."]}}